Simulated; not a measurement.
{"film": "amorphous Ga–Zn oxide (Ga:Zn = 2:1)", "defect": "one added H", "method": "Plane-wave PAW DFT in VASP 6.6.1, with the potentials In_d, Ga_d_GW, Zn, O and H, at 450 eV, in a periodic amorphous cell of about 72 metal atoms, made self-consistent at the one k-point (¼, ¼, ¼). Each run begins with a rough one in PBEsol, which in a charged cell gives a BRMIX warning, as it starts from neutral atoms. Every run is a single point at a structure that r²SCAN relaxed in our DFT code, in a cell that a learned potential had quenched. A defect's structure is a minimum from a search about one site. It needn't be the lowest there, nor its charge the stable one. The cell has one defect for about 100 O, and a uniform background cancels any charge. Its O are matched to the perfect film's by the least movement, which also names any vacant site, and a distance from the defect is from the nearest of that site and its H. r²SCAN and LAK are meta-GGAs, and HSE06 is a screened hybrid. A quadrupole coupling, as NMR sees it, is C_Q = eQV_zz/h, where V_zz is the largest principal value in size of the electric field gradient at the nucleus, with the atoms at rest and no spin. η is that tensor's asymmetry, from 0 to 1, and near 1 the sign of C_Q means little. Q is 2.85783 for ²H, −25.58 for ¹⁷O, 772 for ¹¹⁵In, 107 for ⁷¹Ga and 122 for ⁶⁷Zn, in mb (Pyykkö, Mol. Phys. 116, 1328, 2018), the last good to 8%. The cores are frozen, so their polarisation is left out. The atoms described are any H, any hydroxyl's O, the nearest metal to any H on metal and, where electrons are trapped, the nearby metal or pair of metals whose spheres gain most s electrons in r²SCAN. Beside an H, those must also match the metals that hold the electrons in our DFT code. If that leaves no O or no metal, the most changed one is added, which is that within 4 Å whose 1s level the defect moves most, up or down. In, Ga and Zn count as bonded to O within 2.65, 2.35 and 2.5 Å, and to H within 2.45, 2.2 and 2.25, and H to O within 1.3.", "film's_making": "The film is modelled by 8 cubic, periodic and stoichiometric cells of 168 atoms, with no surface and no hydrogen of their own. A learned potential cooled each from a melt, at 10 K/ps from 1,900 to 700 K, at no pressure. r²SCAN relaxed the cells to zero pressure, though a cube keeps a shear stress of about 1 GPa, and aged them: it put a vacancy (neutral, and +2) or a proton at each O, or a hydride beside each metal atom, relaxed, undid that and relaxed again, and kept any form that was over 0.04 eV lower with no O–O or metal–metal bond. A wider search can still find lower ones. A sputtered or ALD film isn't made so, and its structure may differ.", "known_errors": "Against PySCF's r²SCAN with all electrons in 11 small molecules, the gradients at In, Ga and Zn were on average 10 to 12% too small with the usual potentials, and 2 to 4% with semicore ones, which free the next s and p shells. With either they were about 4% too small at O, and 3% too large at H. In four cells of amorphous InGaZnO₄, semicore potentials raised In's by 10%, Ga's by 9% and Zn's by 4%. No value here is corrected for that. In five defects' cells with the usual potentials, a cutoff of 600 eV or four k-points moved an element's in r²SCAN by under 1% on average. No larger cell was tried, and no second code has repeated a film.", "lab_check": "Against seven measured couplings of Zn, Ga and O in crystalline oxides and hydroxides, r²SCAN's median miss was 20%, which misses our bar of 15%, LAK's 20% and HSE06's 18%. r²SCAN's were 20 to 26% too small at three Ga, 43% at the one Zn, and up to 17% too large at three O. With semicore potentials, which we tried afterwards, its median miss was 18%. We found none at In or H, or in a film.", "series": "Quadrupole couplings: added H atoms in amorphous Ga–Zn oxide (Ga:Zn = 2:1)", "cell": {"name": "cell 3, site 93", "atoms_with_no_defect": "Ga48 Zn24 O96", "side_Å": 12.69, "film's_density_g/cm³": 5.08}, "charge": "−1", "hydrogen_is": "a hydroxyl", "atoms_within_4_Å_of_the_defect_or_described_below,_by_their_numbers_in_this_cell,_xyz_in_Å": "H 168: 0.00 0.00 0.00; O 118: 0.02 -0.03 -0.99; O 158: 0.15 -0.01 1.64; Ga 36: 0.92 1.59 1.12; Ga 40: -1.40 -1.27 -1.19; Zn 59: 1.53 -1.47 -1.03; O 107: 2.18 1.38 -0.17; O 73: -0.52 2.56 0.55; O 90: -2.52 -1.20 0.28; O 93: -0.15 -2.65 -1.10; Ga 39: 1.32 -1.32 2.24; Ga 27: -1.86 -0.95 2.23; O 92: 2.04 -2.18 0.72; Zn 71: 1.35 1.54 -2.32; O 114: -0.87 -2.60 2.11; O 87: -2.55 0.85 2.40; Ga 7: -2.13 2.49 1.58; O 142: -2.30 -0.97 -2.73; O 105: 0.40 0.59 -3.70; Zn 60: -0.54 -3.80 0.53; Ga 15: -0.58 3.73 -0.89; O 130: 2.67 -1.20 -2.57; O 134: 2.86 -0.33 2.68; O 121: 1.79 2.56 2.47; Ga 20: -3.90 1.49 -0.03", "about_this_form": ["Its H is bonded as at charge +1, and metals nearby trap the two further electrons. Except in Ga-rich films with no In, such forms nearly always lie over their site's form at +1 in HSE06, even with the Fermi level at the conduction edge."], "nuclei": [{"nucleus": "²H of atom 168", "is": "a hydroxyl's H", "neighbours_(and_how_many_O_each_metal_has)": "nearest O at 0.990 and 1.65 Å; its O has Ga at 1.89 Å (4 O), Zn at 2.09 Å (4 O), Zn at 2.45 Å (5 O)", "C_Q_MHz": {"r²SCAN": 0.209, "LAK": 0.206, "HSE06": 0.21}, "η": {"r²SCAN": 0.13, "LAK": 0.13, "HSE06": 0.13}}, {"nucleus": "¹⁷O of atom 118", "is": "a hydroxyl's O", "neighbours_(and_how_many_O_each_metal_has)": "Ga at 1.89 Å (4 O), Zn at 2.09 Å (4 O), Zn at 2.45 Å (5 O); H at 0.990 Å", "from_the_defect_Å": 0.99, "in_the_perfect_film": "Ga at 1.85 Å (4 O), Ga at 1.98 Å (5 O), Zn at 2.15 Å (4 O), Zn at 2.23 Å (5 O)", "moved_from_there_Å": 0.48, "in_the_perfect_film_in_r²SCAN": {"C_Q_MHz": -3.97, "η": 0.4}, "C_Q_MHz": {"r²SCAN": 4.09, "LAK": -4.33, "HSE06": 4.16}, "η": {"r²SCAN": 0.96, "LAK": 0.89, "HSE06": 0.94}}, {"nucleus": "⁷¹Ga of atom 20", "is": "a metal with a share of the trapped electrons", "neighbours": "O at 1.88 and 1.89 Å; nearest metal Ga at 2.59 Å", "from_the_defect_Å": 4.17, "in_the_perfect_film": "O at 1.83, 1.84, 1.87 and 1.94 Å; nearest metal Zn at 2.83 Å", "moved_from_there_Å": 0.96, "s_electrons_gained_in_r²SCAN": 0.23, "in_the_perfect_film_in_r²SCAN": {"C_Q_MHz": 20.8, "η": 0.67}, "C_Q_MHz": {"r²SCAN": 50.9, "LAK": 51.9, "HSE06": 51.9}, "η": {"r²SCAN": 0.56, "LAK": 0.6, "HSE06": 0.58}}], "other_atoms_within_4_Å": {"columns": "the atom (and its neighbours), its distance from the defect in Å, C_Q in MHz in the perfect film in r²SCAN, the same here in r²SCAN, LAK and HSE06, and η here in r²SCAN", "rows": ["O 158 (Ga3) 1.65 6.40 4.35 4.10 4.54 0.71", "Ga 36 (4 O, was 5 O) 2.15 -18.8 -10.0 -10.1 -10.4 0.68", "Ga 40 (4 O) 2.23 18.1 15.4 15.5 16.0 0.67", "Zn 59 (4 O, was 5 O) 2.36 -12.7 23.1 23.6 23.4 0.74", "O 107 (Ga2Zn) 2.59 4.43 4.98 4.66 5.19 0.61", "O 73 (Ga3) 2.67 5.63 5.70 5.33 5.90 0.15", "O 90 (Ga3) 2.80 3.37 4.60 4.35 4.78 0.21", "O 93 (Ga2Zn2) 2.88 -2.53 2.50 2.41 2.54 0.78", "Ga 39 (4 O) 2.92 -10.3 -15.9 -16.1 -16.6 0.48", "Ga 27 (6 O, was 4 O) 3.06 21.0 -15.9 -16.2 -16.5 0.71", "O 92 (Ga2Zn) 3.07 5.92 5.85 5.53 6.00 0.31", "Zn 71 (5 O, was 4 O) 3.10 21.0 21.5 22.0 21.8 0.85", "O 114 (Ga2Zn) 3.46 5.65 4.75 4.58 4.87 0.09", "O 87 (Ga3Zn, was Ga2Zn) 3.60 3.38 2.01 1.93 2.03 0.93", "Ga 7 (4 O) 3.64 10.7 19.6 20.1 20.2 0.17", "O 142 (Ga2Zn) 3.70 4.90 5.18 4.84 5.36 0.48", "O 105 (GaZn2) 3.77 4.14 4.68 4.32 4.83 0.83", "Zn 60 (4 O, was 5 O) 3.87 18.2 17.1 17.6 17.1 0.26", "Ga 15 (4 O) 3.88 -14.5 -11.8 -11.9 -12.3 0.25", "O 130 (GaZn3) 3.90 -1.59 -1.54 -1.52 -1.57 0.36", "O 134 (Ga2Zn) 3.93 6.14 5.88 5.53 6.07 0.19", "O 121 (Ga3) 3.99 5.73 6.12 5.77 6.27 0.45"]}, "run_times": ["r²SCAN ground state, with core levels and field gradients, in VASP, 2 runs (168 to 169 atoms): 660 to 700 s each on 16 vCPUs (AMD EPYC, Intel Xeon).", "LAK ground state, with core levels and field gradients, in VASP (169 atoms): 844 s on 16 vCPUs (AMD EPYC).", "HSE06 ground state, with core levels and field gradients, in VASP (169 atoms): 3,255 s on 16 vCPUs (AMD EPYC)."]}